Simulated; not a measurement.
{"formula": "Y2AlGe3", "space_group": "Pnma", "property": "Bader charges", "method": {"name": "r²SCAN, with Bader's analysis of the density", "program": "our DFT code", "known_error": "In our tests on over 100 crystals, our DFT code's and VASP's mean charges of an element differed by 0.01 e in the median, and by about 0.3 e at most, in perchlorates, where our DFT code's match a calculation with all the electrons."}, "notes": ["Sites are numbered by element in the order of the structure's list, and are given only where an element's atoms differ by 0.05 e or more.", "A Bader charge is not an oxidation state: in a salt it's usually smaller, and in an alloy it also counts how the atoms share the space.", "Our own script averages the atoms' charges, and gives any maximum of the density on a bond between two like atoms of a non-metal or metalloid to those atoms.", "Electrons between the atoms, as in an electride, count as an atom's unless the density has a maximum there."], "structure": {"cell": {"a": 6.803, "b": 4.21, "c": 17.692}, "sites": [["Y", "4c", 0.1751, 0.25, 0.203], ["Y", "4c", 0.1661, 0.25, 0.4137], ["Al", "4c", 0.4484, 0.25, 0.5622], ["Ge", "4c", 0.0267, 0.25, 0.6774], ["Ge", "4c", 0.1374, 0.25, 0.8136], ["Ge", "4c", 0.2475, 0.25, 0.0332]], "relaxed_in": "r²SCAN", "starting_structure": "a calculated one from the Materials Project"}, "values": {"mean_charges_e": {"Y": 1.62, "Al": 1.51, "Ge": -1.58}, "charges_of_unlike_sites_e": {"Ge1": -1.05, "Ge2": -1.53, "Ge3": -2.18}, "mean_basin_volumes_Å3": {"Y": 16.2, "Al": 10.0, "Ge": 28.1}}, "ground_state": {"method": "r²SCAN", "program": "our DFT code", "energy_above_hull_meV_per_atom": 6, "magnetic_order": "none"}, "run_times": {"this_property": ["Our DFT code, r²SCAN single point with Bader charges (24 atoms, 180 k-points): 34 s on 16 vCPUs (AMD EPYC)."]}}